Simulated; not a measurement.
{"fragment": "C2", "formula": "C2", "face": "Mo₃Si(110)", "about": "Part of a network of reactions for the thermal atomic layer deposition of Mo3Si on itself. The slab was cut from the crystal at rev-vdW-DF2's lattice (a = 4.891 Å), and is 6.7 Å thick, with its lowest 44% of atoms held and Si outermost. In rev-vdW-DF2 it had the lowest surface energy of 15 endings of 5 low-index faces that aren't polar, each in its smallest cell, at chemical potentials midway between those of the film's equilibria with its two neighbouring solids. In rev-vdW-DF2's tests of this slab with Cl, CO and an adatom, a finer k-mesh than the energies' moved an energy of adsorption by up to 0.008 eV (0.5%), a wider cell (where the site was the same) by 0.005 eV (0.3%), and more held layers by 0.05 eV (3.1%), where the percentages are of those energies' mean size.", "method": "Plane-wave PAW DFT. rev-vdW-DF2 made the structures and vibrations, from starts that learned potentials proposed, and r²SCAN+rVV10, optB88-vdW and RPBE are single points on those structures. optB88-vdW is close kin to rev-vdW-DF2, so their agreement shows little, and RPBE has no dispersion, so it binds large fragments too weakly. A star marks what is adsorbed. Each fragment is alone in its cell on a clean face, where a film that grows is crowded and rough. Energies are electronic, with no zero-point energy unless they say so. The slab is Mo48Si24, with its lowest 32 atoms held, in a cell of 1.35 nm² by 20 Å, with a dipole correction. Its k-mesh is 2×2 shifted for structures and 3×3 shifted for energies, which are extrapolated from a Gaussian smearing of 0.2 eV. Each energy had a search for lower electronic states. rev-vdW-DF2's also tested for a magnet, and the other methods have spin only where it found one. Free molecules and solids were relaxed in rev-vdW-DF2 too, in cells and meshes of their own, and each method has one cutoff for them and the slab. Atoms count as bonded within 1.22 times the sum of their covalent radii plus 0.1 Å, and hollows of different stacking aren't told apart. Wavenumbers are with the slab held still, so by the reduced mass the stretch of a bond to one of its atoms is too low, by up to about half where that atom is much the lighter.", "search": "The learned potential PET-MAD relaxed 40 starts, which were made by docking it at random sites. It then tried 16 changes to the lowest. Another learned potential relaxed 48 more starts. DFT relaxed 4 of the proposed structures.", "known_errors": ["Against 9 binding energies of H, O and small molecules on Ru, Rh and Ir, derived from measurements, the mean absolute error was 0.33 eV (29% of the mean size) in rev-vdW-DF2, 0.49 (43%) in r²SCAN+rVV10, 0.33 (29%) in optB88-vdW and 0.29 (25%) in RPBE. In rev-vdW-DF2, all of them were too strong. RPBE's error is mostly that of NH₃ and two alkanes, which it binds too weakly or not at all. In rev-vdW-DF2, 7 differences between them of over 0.2 eV (0.61 on average) were 25% off, and 100% had the right sign. So rev-vdW-DF2 missed our pass mark (0.2 eV and 25%, with differences under 50% off and 85% right in sign). Trends between faces are barely tested. No measured case had a halogen, a precursor or a large ligand, or was on Mo or a compound.", "No measured case had B, Si, P, a bare cluster or a C–C scission, and the error in an energy of formation grows with each atom.", "A random 75 early fragments were searched again, about three times as hard and from another seed. In rev-vdW-DF2 that found a state over 0.1 eV lower (3% of a mean formation energy) in 6 of them, by at most 0.8 eV. The larger ones among them had had about 50 to 65 starts on PET-MAD, where later ones have 112."], "formation_energy_eV": {"reaction": "2 CH4(g) → C2* + 4 H2(g)", "rev-vdW-DF2": 3.41, "r²SCAN+rVV10": 3.8, "optB88-vdW": 3.44, "RPBE": 4.11, "range": "0.70 eV, 19% of their mean size (0.39 eV without RPBE)", "signs": "agree"}, "formation_energy_per_atom_eV": {"rev-vdW-DF2": 1.7, "r²SCAN+rVV10": 1.9, "optB88-vdW": 1.72, "RPBE": 2.06}, "in_rev-vdW-DF2": {"bonded": "C to 2 Mo and 1 Si (×2)", "bonds_to_the_slab_Å": {"C1–Si(s)": [1.83], "C1–Mo(s)": [2.19, 2.32], "C2–Si(s)": [1.81], "C2–Mo(s)": [2.23, 2.53]}, "own_bonds_Å": {"C1–C2": 1.34}, "bader_charge_e": -2.12, "bader_charges_e": {"C1": -1.06, "C2": -1.06}, "work_function_eV": {"clean": 4.7, "with_it": 4.73}, "d_band_centre_of_the_bonded_atoms_when_clean_eV": -0.36, "largest_move_of_a_slab_atom_Å": 0.19, "wavenumbers_cm-1": "178 399 414 441 619 1476", "poses_and_their_eV_above_it_on_the_structures_mesh": [["C to 2 Mo and 1 Si (×2)", 0.0], ["C to 2 Mo and 1 Si (×2)", 0.09], ["C to 2 Mo and 1 Si (×2)", 0.21]], "structure_Å": "C1 0.00 0.00 0.54; C2 -0.10 -1.33 0.47; Mo(s) -0.76 -0.66 -1.55; Mo(s) 1.76 0.61 -0.60; Si(s) -0.74 1.62 0.13; Mo(s) 1.27 -2.11 -1.50; Si(s) -0.77 -2.98 0.15"}, "run_times": ["a search for a fragment's poses with the learned potential PET-MAD (74 atoms): 88 s on 16 vCPUs (Intel Xeon).", "relaxations with a learned potential, and not DFT (74 atoms): 5 s on one shared H100.", "rev-vdW-DF2 relaxation of a slab, 5 runs (72 to 74 atoms): 31 to 246 s each on 16 vCPUs (AMD EPYC, Intel Xeon).", "rev-vdW-DF2 single point on a slab, with a search for lower electronic states, 3 runs (72 to 74 atoms): 20 to 516 s each on 16 vCPUs (AMD EPYC, Intel Xeon).", "r²SCAN+rVV10 single point on a slab, with a search for lower electronic states, 2 runs (72 to 74 atoms): 105 to 248 s each on 16 vCPUs (AMD EPYC, Intel Xeon).", "optB88-vdW single point on a slab, with a search for lower electronic states, 2 runs (72 to 74 atoms): 46 to 49 s each on 16 vCPUs (AMD EPYC).", "RPBE single point on a slab, with a search for lower electronic states, 2 runs (72 to 74 atoms): 42 to 71 s each on 16 vCPUs (AMD EPYC, Intel Xeon).", "rev-vdW-DF2 force constants of an adsorbate by finite differences in the DFT code (74 atoms): 394 s on 16 vCPUs (Intel Xeon)."]}